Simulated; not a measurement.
{"property": "XPS core-level shifts at a defect", "host": "wurtzite ZnO", "formula": "ZnO", "space_group": "P6_3mc", "defect": "As on a site of Zn", "symbol": "As_Zn(+1)", "charge": 1, "series": ["Core-level shifts of As in wurtzite ZnO", "Core-level shifts of the host's atoms around a guest on a site of Zn in wurtzite ZnO"], "method": "Every value is calculated by DFT, and not measured, in the plane-wave PAW program VASP 6.6.1. The cell has 140 sites, on a lattice from r²SCAN in our DFT code, with one mean-value k-point, a cutoff of 410 eV, a finer grid for the density than usual and the PAW files As_GW, O and Zn. The start is the lowest state of this charge in an earlier search of many sites, shapes and spins, in r²SCAN and HSE06. Its relaxation is in the meta-GGA r²SCAN, as a closed shell. That state's bonds, charges and core levels are used to choose at most three atoms, within 5.5 Å of the defect. On that structure, r²SCAN, the screened hybrid HSE06 and the GGA PBEsol give each one's binding energy as the difference of two total energies (ΔSCF), without and with a whole core hole. Its electron leaves the cell, the valence electrons relax, and the atoms and the other core electrons are held. The hole has no spin, and there is no spin–orbit coupling. Such an energy holds a constant of the PAW file, so only its shift is given, from a reference in the same supercell. Our own code aligns each cell with the perfect one by its far atoms' core levels, and takes out the potential of a charged defect's images, as Kumagai and Oba's point charges (Phys. Rev. B 89, 195205) in the crystal's calculated static permittivity. Bader charges are from critic2, with the smooth valence density summed in the whole density's basins, so they can differ from all-electron ones. The warm-ups start from neutral atoms' density, which in a charged cell draws a harmless warning from VASP's mixer (BRMIX).", "definitions": "A positive shift is to a higher binding energy. It's that between two peaks of one sample, with one Fermi level, in the limit of few defects. A defect that moves the Fermi level also moves all the peaks together, which isn't counted. A charged defect's own potential is counted, with no screening by free carriers or by a nearby defect of the other sign. The initial-state part is from the Kohn–Sham core level in the ground state, and the screening part is the rest, which is negative where the electrons screen the hole better than at the reference. The final state is the one that an SCF with a closed shell reached, and there are no satellites, widths or intensities. Few atoms lie beside a dilute defect, so a shift doesn't show that its peak could be seen. A small v is a vacancy.", "lab_check": "This method missed its lab check, whose mark was a mean miss of 25%. On 36 shifts of a host's atom with one or two known bonds changed, r²SCAN's mean miss was 0.63 eV, or 56% of the measured shifts' mean size (59% in HSE06 and 52% in PBEsol). Of the 34 that were measured at 0.3 eV or more, it gave 33 the right sign and 1 almost no shift, but it gave the smaller shift of Si–H in silicon the wrong sign. All are lines of O, C, Si, Ge or As, so no metal's line was checked, and none was measured at a lone defect in a bulk crystal. They are of the same bond at a surface, at an interface or in a film, where its strain, screening and charge differ. Our shift was too large in 13 of the 14 where our defect was charged (mostly O–H), and too small in 15 of the 22 where it was neutral. On 6 shifts between two forms of a guest, mostly in heavily doped or implanted samples, r²SCAN's mean miss was 2.55 eV (89%), with every sign right. Most of that miss is from two shifts in SiO₂ between forms of opposite charge, which it made about 2.5 times too large.", "known_error": "In our tests in r²SCAN, a cell about twice as large moved 35 shifts at 16 charged defects by a mean 0.02 eV (1.5% of their mean size) and at most 0.08, and 12 shifts at 6 neutral ones by a mean 0.04 eV (6%) and at most 0.15, at a deep defect in silicon. A cutoff of 600 eV with harder PAW files for the light elements moved 20 shifts by a mean 0.01 eV (0.7%). Like atoms' core levels in the perfect cells differ by up to 0.04 eV, and mostly by under 0.01, so a shift of under 0.1 eV means little. Searching 47 defects again, with three times the random moves, found a state that was over 0.1 eV lower at 5 of their 154 stable charges (3%), all in oxides.", "notes": ["This PAW file for As freezes the shallow 3d shell that holds the hole, which can put its shifts off, above all beside O or F. "], "lines": [{"line": "As 3d", "atom": "As1", "which": "the defect's own As", "neighbours_in_r²SCAN": "3 O at 1.84 Å", "Bader_charge_in_r²SCAN_e": 1.68, "against": "the line of As_Zn(+3) in the same crystal", "shift_eV": {"r²SCAN": -2.1, "HSE06": -2.12, "PBEsol": -1.88}, "agreement_between_methods": "The three methods agree on the sign. They span 0.24 eV, or 12% of their mean size.", "parts_in_r²SCAN_eV": {"initial_state": -2.36, "screening": 0.26}, "alignment_and_images_included_in_r²SCAN_eV": -0.69, "reference_sites_in_r²SCAN": [{"neighbours": "4 O at 1.72 to 1.73 Å", "Bader_charge_e": 2.61}]}, {"line": "O 1s", "atom": "O4", "which": "the O whose bonds the defect changes most, or one of several such, which is on or near a site of its own, 1.8 Å from the nearest part of the defect", "neighbours_in_r²SCAN": "1 As at 1.84 Å and 3 Zn at 2.07 to 2.13 Å", "Bader_charge_in_r²SCAN_e": -1.23, "against": "the line of O in the perfect crystal", "shift_eV": {"r²SCAN": 1.42, "HSE06": 1.5, "PBEsol": 1.29}, "agreement_between_methods": "The three methods agree on the sign. They span 0.21 eV, or 15% of their mean size.", "parts_in_r²SCAN_eV": {"initial_state": 1.65, "screening": -0.23}, "alignment_and_images_included_in_r²SCAN_eV": 0.45, "reference_sites_in_r²SCAN": [{"neighbours": "4 Zn at 1.97 to 1.98 Å", "Bader_charge_e": -1.27}]}, {"line": "Zn 2p", "atom": "Zn9", "which": "of the Zn at and around the defect, the one with the largest initial-state shift, which is on or near a site of its own, 3.2 Å from the nearest part of the defect", "neighbours_in_r²SCAN": "4 O at 1.94 to 2.12 Å", "Bader_charge_in_r²SCAN_e": 1.27, "against": "the line of Zn in the perfect crystal", "shift_eV": {"r²SCAN": 0.83, "HSE06": 0.86, "PBEsol": 0.78}, "agreement_between_methods": "The three methods agree on the sign. They span 0.08 eV, or 10% of their mean size.", "parts_in_r²SCAN_eV": {"initial_state": 0.86, "screening": -0.03}, "alignment_and_images_included_in_r²SCAN_eV": 0.43, "reference_sites_in_r²SCAN": [{"neighbours": "4 O at 1.97 to 1.98 Å", "Bader_charge_e": 1.27}]}], "structure_in_r²SCAN": {"shape": "One As lies on a 4-fold site of Zn, with 3 O at 1.84 Å.", "largest_force_eV_per_Å": 0.02, "triplet_above_the_closed_shell_at_this_structure_and_k_point_eV": 2.01, "nearest_and_most_shifted_atoms": {"columns": "atom, x, y and z (Å from the defect's middle), Bader charge (e), and initial-state shift (eV; As 3d, O 1s and Zn 2p) from its own site in the perfect crystal, or for one of the defect's own atoms from its reference", "rows": ["As1 0.000 0.000 0.000 +1.68 -2.36", "O2 -1.431 -0.825 -0.799 -1.23 +1.64", "O3 0.002 1.659 -0.787 -1.23 +1.65", "O4 1.433 -0.824 -0.798 -1.23 +1.65", "O5 0.000 0.009 2.710 -1.26 -0.52", "Zn6 -3.237 0.022 -0.060 +1.27 +0.84", "Zn7 -1.604 -2.814 -0.076 +1.27 +0.86", "Zn8 3.239 0.022 -0.060 +1.27 +0.83", "Zn9 1.606 -2.813 -0.076 +1.27 +0.86", "Zn10 -1.637 2.810 -0.057 +1.27 +0.85", "Zn11 1.638 2.810 -0.058 +1.27 +0.84", "Zn12 1.658 -0.954 2.674 +1.27 +0.27", "Zn13 -1.657 -0.955 2.674 +1.27 +0.27", "Zn14 0.002 1.925 2.677 +1.27 +0.27", "Zn15 0.001 1.864 -2.835 +1.28 +0.66", "Zn16 1.610 -0.936 -2.853 +1.28 +0.66"]}, "references": {"As_Zn(+3)": "One As lies on a 4-fold site of Zn, with 4 O at 1.72 to 1.73 Å."}, "primitive_cell_Å": ["3.2354 0.0000 0.0000", "-1.6177 2.8020 0.0000", "0.0000 0.0000 5.2115"], "supercell_matrix": [[2, 4, -1], [1, -3, -1], [-4, -3, -1]], "nearest_image_Å": 12.4}, "run_times": ["r²SCAN relaxation in VASP, with core levels and a triplet's single point, 2 runs (140 atoms): 890 to 1,520 s each on 16 vCPUs (AMD EPYC).", "r²SCAN relaxation of the perfect cell in VASP, with core levels (140 atoms): 606 s on 16 vCPUs (AMD EPYC).", "r²SCAN single point in VASP, and its Bader charges in critic2, 3 runs (140 atoms): 456 to 533 s each on 16 vCPUs (AMD EPYC, Intel Xeon).", "r²SCAN single points without a core hole and with each, in VASP, from a semilocal warm-up, 4 runs (140 atoms): 468 to 1,479 s each on 16 vCPUs (AMD EPYC).", "HSE06 single point without a core hole, in VASP, from a semilocal warm-up, 3 runs (140 atoms): 936 to 1,639 s each on 16 vCPUs (AMD EPYC, Intel Xeon).", "HSE06 single point with a core hole, in VASP, from a semilocal warm-up, 6 runs (140 atoms): 1,057 to 1,996 s each on 16 vCPUs (AMD EPYC, Intel Xeon).", "PBEsol single points without a core hole and with each, in VASP, from a semilocal warm-up, 4 runs (140 atoms): 286 to 560 s each on 16 vCPUs (AMD EPYC, Intel Xeon).", "PBEsol single point without a core hole, in VASP, from a semilocal warm-up (140 atoms): 241 s on 16 vCPUs (AMD EPYC)."]}